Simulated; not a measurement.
{"material": "amorphous Sc₀.₇Si₀.₃O₁.₆₅ on Ge", "family": "amorphous insulators on silicon, germanium and other cubic channels", "design": {"channel": "Ge", "host": "Sc", "guest": "Si", "share": 0.3, "nitrogen": 0}, "what": "one cell of amorphous Sc₀.₇Si₀.₃O₁.₆₅", "formula": "Sc28O66Si12", "method": "Quenched from the melt with the learned potential PET-MAD, which also gave the vibrations, and relaxed with its cell in r²SCAN (our DFT code). The gap with vibrations is from one snapshot, so its difference from the gap at rest is noisy. A gap is at Γ. It passes over one filled level for every 20 anions, and up to as many empty ones that are spread over fewer than ten atoms. The number of empty levels that are passed over is 2 in r²SCAN, 1 in HSE06, and in dielectric-dependent PBE0 1 at rest and 0 in the snapshot. So those four gaps may not all end on the same level. With no empty level passed over in each, and the same filled ones, the gaps would be 4.41, 5.70, 6.87 and 6.88 eV. Our DFT code is version 0.2.0, and VASP is version 6.6.1, in our patched build r10. PET-MAD gives forces in two ways, as the gradient of its energy and by a quicker direct prediction, which needn't agree with it. This cell was quenched with the gradient, and the glasses in the method's own check against measurements with the direct forces. The optical permittivity is from r²SCAN in VASP.", "check_against_measurements": {"summary": "This method failed its check, against internal photoemission from one group on 12 channels and photoemission from seven groups on silicon. Between channels, a change in the insulator's conduction edge over the channel's valence edge was 0.68 eV off (root mean square), where 0.5 was allowed and predicting no change gives 0.70. A change of insulator was 0.69 eV off for electrons, against 0.64, and 0.87 for holes, against 0.92. Without silica, both were about twice as far off as predicting no change. Against internal photoemission, the conduction edges of insulators other than silica lay 0.5 eV too low on silicon, on average, and 0.5 eV too high on germanium. Barriers for holes were 0.7 eV too high on average, and Al₂O₃'s and HfO₂'s on silicon 0.9 to 2.3 eV too high. Nine of the alloy channels weren't compared, SiGe among them. The channel's gap, which the barrier for electrons subtracts, is unchecked, as are the density, the permittivity and the bonds.", "properties": {}}, "caveats": ["By our own rule, a cell is partly crystallised if its cations' strongest Bragg peak is over half a perfect crystal's. Glassy ones have 0.15 to 0.4 of it, and some lie between.", "The hybrid's gaps of these glasses can miss those of real films by about 2 eV either way. Silica's is 9.9 eV against a measured 8.9 (Afanas'ev and Stesmans, 2000)."], "quench_ps": 14.1, "partly_crystallised": false, "density_g_cm3": 3.296, "optical_permittivity_zz": 3.465, "gap_ev": {"r2scan": 4.742, "hse06": 6.026, "dielectric_dependent_pbe0": 7.195, "dielectric_dependent_pbe0_with_vibrations": 6.878}, "cations": {"Sc": {"anions_around": 5.964, "median_bond_angstrom": 2.116}, "Si": {"anions_around": 4.083, "median_bond_angstrom": 1.631}}, "largest_force_left_ev_angstrom": 0.052, "structure_from_learned_potential": {"lattice_angstrom": [[11.035, 0.0, 0.0], [0.0, 11.035, 0.0], [0.0, 0.0, 11.035]], "sites_fractional": [["O", 0.1881, 0.4728, 0.8626], ["O", 0.7734, 0.4061, 0.1132], ["O", 0.51, 0.9214, 0.5592], ["O", 0.5442, 0.2696, 0.754], ["O", 0.013, 0.9914, 0.0804], ["O", 0.2614, 0.866, 0.4832], ["Si", 0.6025, 0.8682, 0.8189], ["Si", 0.1241, 0.5269, 0.9844], ["Sc", 0.1081, 0.7587, 0.3909], ["O", 0.4441, 0.5215, 0.1578], ["Sc", 0.669, 0.399, 0.445], ["O", 0.8252, 0.174, 0.8222], ["O", 0.596, 0.8306, 0.3157], ["Si", 0.9492, 0.6478, 0.6418], ["Si", 0.4404, 0.3503, 0.8249], ["O", 0.2956, 0.6256, 0.631], ["Sc", 0.2563, 0.5778, 0.2517], ["Si", 0.4504, 0.0798, 0.2132], ["O", 0.6341, 0.658, 0.1148], ["O", 0.2663, 0.3902, 0.2921], ["Sc", 0.9638, 0.0552, 0.2505], ["Sc", 0.227, 0.2265, 0.6249], ["Sc", 0.111, 0.2859, 0.3202], ["O", 0.8977, 0.1991, 0.1348], ["O", 0.1424, 0.1204, 0.2467], ["O", 0.6657, 0.5659, 0.8842], ["Sc", 0.3397, 0.8839, 0.9348], ["O", 0.9382, 0.9872, 0.8294], ["O", 0.7978, 0.325, 0.5551], ["O", 0.7562, 0.2796, 0.3205], ["Sc", 0.8166, 0.5248, 0.9952], ["O", 0.3104, 0.2692, 0.8089], ["O", 0.2263, 0.8415, 0.7762], ["O", 0.7303, 0.8151, 0.5365], ["Si", 0.6789, 0.9384, 0.2637], ["O", 0.4329, 0.4894, 0.7784], ["Sc", 0.0577, 0.7953, 0.0761], ["O", 0.8278, 0.4386, 0.7968], ["O", 0.8533, 0.7068, 0.033], ["Sc", 0.7274, 0.2966, 0.7165], ["O", 0.722, 0.5439, 0.3488], ["O", 0.2247, 0.0575, 0.9017], ["O", 0.6482, 0.4946, 0.6445], ["Si", 0.8443, 0.32, 0.2077], ["Sc", 0.2105, 0.0459, 0.0962], ["Sc", 0.3304, 0.9346, 0.6504], ["Sc", 0.5012, 0.5735, 0.9864], ["O", 0.3255, 0.3914, 0.5668], ["O", 0.9603, 0.3984, 0.2672], ["O", 0.7214, 0.1225, 0.6355], ["Si", 0.2164, 0.2041, 0.9045], ["O", 0.2313, 0.2125, 0.4449], ["Sc", 0.4518, 0.5358, 0.5961], ["Sc", 0.54, 0.1219, 0.6093], ["O", 0.1162, 0.6715, 0.956], ["O", 0.7506, 0.8843, 0.1461], ["O", 0.5942, 0.0521, 0.2286], ["O", 0.4985, 0.4706, 0.415], ["O", 0.7911, 0.9971, 0.3474], ["O", 0.7131, 0.9525, 0.779], ["O", 0.1465, 0.5775, 0.4096], ["O", 0.8266, 0.6605, 0.7245], ["Sc", 0.0592, 0.9279, 0.7079], ["Sc", 0.5524, 0.6159, 0.2893], ["O", 0.9277, 0.5513, 0.5359], ["O", 0.4717, 0.9366, 0.8122], ["O", 0.2072, 0.491, 0.0964], ["O", 0.6352, 0.8168, 0.9512], ["Si", 0.8204, 0.0449, 0.7343], ["O", 0.9992, 0.7817, 0.5985], ["Sc", 0.4225, 0.8415, 0.3921], ["Si", 0.731, 0.5506, 0.7521], ["O", 0.9261, 0.7348, 0.3642], ["Si", 0.7205, 0.7662, 0.0616], ["O", 0.9762, 0.1768, 0.3931], ["O", 0.2382, 0.2378, 0.0444], ["O", 0.9891, 0.4687, 0.9774], ["O", 0.5167, 0.6958, 0.5034], ["Sc", 0.0227, 0.4051, 0.7905], ["O", 0.0914, 0.3486, 0.6366], ["O", 0.124, 0.7116, 0.2181], ["Sc", 0.9462, 0.122, 0.9581], ["O", 0.5893, 0.7566, 0.7205], ["Sc", 0.8788, 0.8752, 0.4716], ["O", 0.3834, 0.7007, 0.9258], ["O", 0.38, 0.6989, 0.3009], ["O", 0.3986, 0.0285, 0.0855], ["O", 0.0613, 0.5872, 0.7165], ["O", 0.4316, 0.2253, 0.2317], ["Sc", 0.3567, 0.359, 0.1242], ["Sc", 0.1724, 0.5045, 0.5706], ["Sc", 0.8166, 0.1709, 0.4681], ["Sc", 0.8995, 0.56, 0.3615], ["O", 0.0453, 0.9356, 0.3721], ["Sc", 0.2511, 0.6488, 0.8039], ["O", 0.1584, 0.0403, 0.6144], ["O", 0.3708, 0.0097, 0.3203], ["O", 0.074, 0.2343, 0.8707], ["O", 0.2184, 0.8709, 0.0642], ["O", 0.9035, 0.0097, 0.61], ["Si", 0.5947, 0.7962, 0.5766], ["Sc", 0.1957, 0.0334, 0.4178], ["O", 0.3694, 0.1074, 0.6317], ["Sc", 0.3951, 0.3137, 0.4077], ["O", 0.5545, 0.2398, 0.48], ["O", 0.4622, 0.374, 0.9689]]}, "structure_after_r2scan": {"lattice_angstrom": [[10.886, -0.046, -0.161], [-0.046, 10.945, -0.026], [-0.161, -0.026, 11.215]], "sites_fractional": [["O", 0.191, 0.4674, 0.867], ["O", 0.7668, 0.4041, 0.1058], ["O", 0.5134, 0.9227, 0.5634], ["O", 0.5461, 0.2702, 0.7529], ["O", 0.0097, 0.99, 0.077], ["O", 0.2629, 0.8641, 0.4826], ["Si", 0.6031, 0.8788, 0.8199], ["Si", 0.1283, 0.5243, 0.9848], ["Sc", 0.1102, 0.7575, 0.3879], ["O", 0.4531, 0.5192, 0.1567], ["Sc", 0.6636, 0.396, 0.4296], ["O", 0.8301, 0.1871, 0.8132], ["O", 0.5973, 0.8237, 0.317], ["Si", 0.9528, 0.6509, 0.649], ["Si", 0.4421, 0.348, 0.8245], ["O", 0.2907, 0.6234, 0.6293], ["Sc", 0.2514, 0.5726, 0.2544], ["Si", 0.4508, 0.077, 0.2168], ["O", 0.6321, 0.6682, 0.1087], ["O", 0.2662, 0.3852, 0.287], ["Sc", 0.9595, 0.0483, 0.2466], ["Sc", 0.2261, 0.2249, 0.6236], ["Sc", 0.1079, 0.2831, 0.3119], ["O", 0.8939, 0.1973, 0.1331], ["O", 0.1414, 0.1153, 0.2445], ["O", 0.6687, 0.5742, 0.8864], ["Sc", 0.3363, 0.8799, 0.936], ["O", 0.9268, 0.9887, 0.8325], ["O", 0.7976, 0.3371, 0.5409], ["O", 0.7493, 0.2769, 0.3105], ["Sc", 0.8205, 0.5236, 0.9946], ["O", 0.3114, 0.2615, 0.8085], ["O", 0.2257, 0.8374, 0.7765], ["O", 0.7339, 0.8149, 0.5415], ["Si", 0.6808, 0.9335, 0.269], ["O", 0.4298, 0.4873, 0.7772], ["Sc", 0.0548, 0.7907, 0.0738], ["O", 0.8279, 0.4439, 0.7975], ["O", 0.858, 0.7085, 0.0365], ["Sc", 0.7272, 0.3093, 0.7015], ["O", 0.7226, 0.5441, 0.343], ["O", 0.2192, 0.0514, 0.8999], ["O", 0.6457, 0.4984, 0.6512], ["Si", 0.8382, 0.319, 0.202], ["Sc", 0.2077, 0.0441, 0.0949], ["Sc", 0.3276, 0.9323, 0.6511], ["Sc", 0.5029, 0.5709, 0.9861], ["O", 0.3214, 0.3901, 0.5648], ["O", 0.9555, 0.3985, 0.2641], ["O", 0.7306, 0.1352, 0.624], ["Si", 0.2167, 0.1997, 0.9037], ["O", 0.2227, 0.2135, 0.4446], ["Sc", 0.4493, 0.5337, 0.5955], ["Sc", 0.5441, 0.1185, 0.6123], ["O", 0.1173, 0.6689, 0.9559], ["O", 0.7582, 0.8841, 0.1558], ["O", 0.5959, 0.0473, 0.2317], ["O", 0.4935, 0.4716, 0.4136], ["O", 0.7917, 0.9951, 0.3549], ["O", 0.6954, 0.9785, 0.7673], ["O", 0.1364, 0.5693, 0.4052], ["O", 0.83, 0.6658, 0.728], ["Sc", 0.0596, 0.9331, 0.7198], ["Sc", 0.5548, 0.6182, 0.2825], ["O", 0.9355, 0.5539, 0.5424], ["O", 0.4659, 0.9359, 0.815], ["O", 0.2145, 0.4904, 0.0956], ["O", 0.6535, 0.8369, 0.9494], ["Si", 0.8204, 0.0556, 0.7303], ["O", 0.0034, 0.7852, 0.6083], ["Sc", 0.4244, 0.8379, 0.3971], ["Si", 0.7308, 0.5583, 0.7567], ["O", 0.9263, 0.7335, 0.3734], ["Si", 0.7259, 0.7725, 0.0614], ["O", 0.9737, 0.1757, 0.3843], ["O", 0.2427, 0.2338, 0.0416], ["O", 0.9917, 0.4633, 0.9798], ["O", 0.5146, 0.6972, 0.5128], ["Sc", 0.0222, 0.4007, 0.7935], ["O", 0.089, 0.3456, 0.6425], ["O", 0.1187, 0.7081, 0.2179], ["Sc", 0.9392, 0.1245, 0.9579], ["O", 0.5963, 0.7624, 0.7265], ["Sc", 0.8841, 0.8769, 0.4799], ["O", 0.3857, 0.6984, 0.9264], ["O", 0.3778, 0.6945, 0.3053], ["O", 0.3976, 0.0267, 0.0895], ["O", 0.0646, 0.5856, 0.7236], ["O", 0.4339, 0.2234, 0.236], ["Sc", 0.3632, 0.3565, 0.1245], ["Sc", 0.1619, 0.5025, 0.5697], ["Sc", 0.8161, 0.1757, 0.4602], ["Sc", 0.9045, 0.5575, 0.3685], ["O", 0.0455, 0.9346, 0.3719], ["Sc", 0.2514, 0.6428, 0.8011], ["O", 0.159, 0.0364, 0.6181], ["O", 0.3727, 0.0069, 0.3222], ["O", 0.0725, 0.2316, 0.8727], ["O", 0.2174, 0.8679, 0.064], ["O", 0.9076, 0.0125, 0.6158], ["Si", 0.5984, 0.7974, 0.5839], ["Sc", 0.1985, 0.0325, 0.4163], ["O", 0.3699, 0.1063, 0.6209], ["Sc", 0.3908, 0.3113, 0.41], ["O", 0.5539, 0.2389, 0.4827], ["O", 0.4646, 0.3722, 0.9671]]}, "run_times": ["r²SCAN and HSE06 on the channel's crystal in our DFT code (8 atoms): 44 s on 16 vCPUs (Intel Xeon).", "melt and quench of the insulator on the channel with PET-MAD, 10 runs (239 atoms): 622 to 2,443 s each on 16 vCPUs (AMD EPYC, Intel Xeon).", "r²SCAN relaxation of the stack in our DFT code, 10 runs (239 atoms): 214 to 641 s each on 16 vCPUs (AMD EPYC, Intel Xeon).", "melt, quench and vibrations of the glass with PET-MAD, on its energy's gradient, 6 runs (106 atoms): 4,862 to 5,026 s each on 4 vCPUs (AMD EPYC).", "r²SCAN relaxation of the glass in our DFT code, 6 runs (106 atoms): 108 to 220 s each on 16 vCPUs (AMD EPYC, Intel Xeon).", "levels of the glass in our DFT code, once with HSE06 and twice with dielectric-dependent PBE0, 6 runs (106 atoms): 182 to 493 s each on 16 vCPUs (AMD EPYC, Intel Xeon)."]}